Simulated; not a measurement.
{"formula": "Ag2Mn3(P2O7)2", "space_group": "P-1", "property": "refractive index and optical absorption", "method": {"name": "r²SCAN+U by independent particles, moved to HSE06's gap, without excitons, local fields, phonons or spin–orbit coupling", "program": "dft", "known_error": "We have no test on magnets, and in our tests on 54 other crystals with direct gaps over 1.2 eV, it missed the refractive index measured below the gap by 3% on average."}, "notes": ["In a magnet one shift for all transitions is crude, and those within an ion's own shell, which colour many such crystals, are missing.", "The onsets share the error of HSE06's gap. In our tests on eight chalcogenides of divalent manganese, HSE06 missed the measured gap by 0.3 eV on average, and was about 1 eV too narrow in the one oxide.", "The remaining notes are on the crystal's structure and ground state.", "In our tests on oxides of divalent Mn or Ni, the gap in r²SCAN with a U was mostly too narrow, by up to 1.8 eV.", "r²SCAN+U can choose the wrong magnetic order, or give one to a crystal that really has none."], "structure": {"cell": {"a": 5.401, "b": 6.603, "c": 16.377, "alpha": 80.62, "beta": 81.73, "gamma": 72.74}, "sites": [["Ag", "2i", 0.082, 0.2785, 0.3711], ["Ag", "2i", 0.3876, 0.7396, 0.5227], ["Mn", "2i", 0.2404, 0.0326, 0.1633], ["Mn", "2i", 0.3344, 0.7105, 0.9253], ["Mn", "2i", 0.4833, 0.3736, 0.6937], ["P", "2i", 0.0874, 0.237, 0.583], ["P", "2i", 0.1257, 0.557, 0.1801], ["P", "2i", 0.222, 0.2178, 0.9603], ["P", "2i", 0.3319, 0.9056, 0.7195], ["O", "2i", 0.0188, 0.6762, 0.0938], ["O", "2i", 0.0788, 0.1585, 0.044], ["O", "2i", 0.1096, 0.0532, 0.6626], ["O", "2i", 0.0959, 0.472, 0.7566], ["O", "2i", 0.1741, 0.8578, 0.801], ["O", "2i", 0.1902, 0.1235, 0.5061], ["O", "2i", 0.2026, 0.6492, 0.4108], ["O", "2i", 0.2558, 0.3784, 0.5937], ["O", "2i", 0.2746, 0.6996, 0.2038], ["O", "2i", 0.3107, 0.3445, 0.1581], ["O", "2i", 0.368, 0.3803, 0.964], ["O", "2i", 0.3936, 0.0244, 0.9202], ["O", "2i", 0.4658, 0.7115, 0.6735], ["O", "2i", 0.4772, 0.9684, 0.2742]], "relaxed_in": "r²SCAN+U (U = 1.7 eV on Mn)", "starting_structure": "a measured one from the Crystallography Open Database"}, "values": {"refractive_index_at_long_wavelengths": 1.75, "electronic_permittivity": 3.05, "refractive_index_at_589_nm": 1.77, "refractive_index_at_589_nm_by_polarisation": {"at 21° from c": 1.75, "at 17° from b": 1.76, "at 27° from a": 1.78}, "birefringence_at_long_wavelengths": 0.027, "birefringence_at_589_nm": 0.029, "abbe_number": 52, "onset_of_direct_absorption_at_1_per_μm_eV": 4.61, "onset_above_band_gap_eV": 1.14, "onset_of_direct_absorption_at_10_per_μm_eV": 6.61, "direct_absorption_at_589_nm_per_μm": 0, "efficiency_of_an_ideal_solar_cell_0.5_μm_thick_by_direct_absorption_percent": 0.1}, "ground_state": {"method": "r²SCAN+U", "program": "dft", "energy_above_hull_meV_per_atom": 0, "magnetic_order": "antiferromagnetic"}, "notes_on_the_results": {"notes": ["Every transition is moved up by 1.09 eV, which makes the least direct gap 3.49 eV, as in HSE06. The band gap in HSE06 is 3.47 eV, and without phonons nothing is absorbed between the two.", "The transition across r²SCAN+U's least direct gap is forbidden or nearly so: its Kane energy 2|p|²/m is under 0.01 eV. No transition at that point up to 3.0 eV higher has a mean Kane energy of 1 eV.", "Direct absorption that is under 1 per μm, but can still matter in a thick piece, begins at the least direct gap of 3.49 eV.", "Some polarisation reaches 1 per μm at 4.25 eV, and at 4.81 eV all of them do, a spread of 0.57 eV. The first polarisation lies at 37° from b and the last at 8° from c, 83° apart."]}, "run_times": {"this_property": ["HSE06 single point with band energies (92 atoms, 6 k-points, bands at 1 k-point, spin-polarised): 2.2 min on 32 vCPUs (AMD EPYC).", "r²SCAN+U single point with independent-particle optics, 2 runs (92 atoms, 48 k-points, spin-polarised): 6.2 min (1 k-point for the optics, 184 empty bands) and 3.4 h (306 empty bands) on 32 vCPUs.", "Together these used 113 vCPU-hours."]}}